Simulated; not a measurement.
{"formula": "CuAuSe2", "space_group": "C2/m", "property": "orbital make-up of the electronic states", "method": {"name": "r²SCAN+rVV10, with Löwdin's projections of the states", "program": "our DFT code", "known_error": "In our tests on 61 crystals, our DFT code and VASP agreed within 0.05 eV on a centre and 1 point on a share nine times in ten, but another choice of orbitals often changes a share by 10 to 60% of itself, and typically moves a centre by 0.1 eV, or by 0.3 for an early metal's d and 0.7 for a metal's p."}, "notes": ["Our DFT code projects the states on free atoms' orbitals, made orthogonal by Löwdin's method, and our own script averages over energy, so counts and shares are approximate.", "A shell's centre is the mean energy of the middle 80% of its filled states, over all its element's atoms, and its marks are the means around their 10% and 90% points. Its count includes its share of the bonds, so a formally empty shell has one too.", "Energies are from the Fermi level, and states are counted down to −12 eV, or −17 for Se 4p. A shell may have gaps between its marks, so its centre is a mean and needn't be a level. Weight in a distant band can pull a mark far out, and the centre too.", "Densities of states are of both spins, and are converged to about 5%, except beside narrow peaks and in dips. Those at the Fermi level are averaged over about 0.1 eV, so beside a steep edge they take in its tail.", "The rest of the states lies in shells that aren't named, such as most elements' outer s, or in no orbital, as between the atoms. Most metals' empty p shells aren't projected on, so their neighbours' counts and shares take in part of that weight.", "These states are calculated without spin–orbit coupling, which would split Au 5d and Se 4p."], "values": {"filled_shells": {"Cu 3d": {"electrons_per_atom": 9.5, "centre_eV": -3.25, "lower_mark_eV": -4.8, "upper_mark_eV": -2.1}, "Au 5d": {"electrons_per_atom": 9.6, "centre_eV": -3.67, "lower_mark_eV": -5.5, "upper_mark_eV": -2.2}, "Se 4p": {"electrons_per_atom": 4.5, "centre_eV": -3.65, "lower_mark_eV": -6.1, "upper_mark_eV": -1.2}}, "states_at_the_fermi_level_per_eV_per_atom": 0.21, "mean_states_per_eV_per_atom_in_ranges_from_the_fermi_level": {"−1.5 to 0 eV": 0.42, "−0.3 to 0 eV": 0.18, "0 to 0.3 eV": 0.24, "0 to 1.5 eV": 0.33}, "shares_at_the_fermi_level_percent": {"Se 4p": 69, "Cu 3d": 12, "Au 5d": 11, "the rest": 8}, "states_at_the_fermi_level_per_eV_per_atom_of_its_element": {"Cu 3d": 0.098, "Au 5d": 0.094, "Se 4p": 0.29}}, "structure": {"cell": {"a": 7.837, "b": 3.558, "c": 6.188, "beta": 107.33}, "sites": [["Cu", "2a", 0, 0, 0], ["Au", "2d", 0, 0.5, 0.5], ["Se", "4i", 0.3388, 0, 0.782]], "relaxed_in": "r²SCAN+rVV10", "starting_structure": "a calculated one from the Alexandria database"}, "ground_state": {"method": "r²SCAN+rVV10", "program": "our DFT code", "energy_above_hull_meV_per_atom": 35, "magnetic_order": "none"}, "notes_on_the_results": {"notes": ["Within 1.5 eV of the Fermi level the density of states, per eV and atom and averaged over about 0.1 eV, is highest (1.07) at the lower end of that range. Within 1.5 eV of the Fermi level it is lowest (0.008) at the upper end of that range."]}, "run_times": {"this_property": ["Our DFT code, r²SCAN+rVV10 single point with density of states (4 atoms, 726 k-points, 4,400-point k-mesh for the density of states): 19 s on 16 vCPUs (AMD EPYC)."]}}